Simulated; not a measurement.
{"formula": "K4TlNp3O12", "space_group": "Im-3m", "property": "orbital make-up of the electronic states", "method": {"name": "r²SCAN+U (U = 1 eV on Np), with Löwdin's projections of the states", "program": "dft", "known_error": "We haven't tested it with a U on an f shell, and without a U another choice of orbitals often changes a share by 10 to 60% of itself, and typically moves a centre by 0.1 eV, or by 0.3 for an early metal's d and 0.7 for a metal's p."}, "notes": ["The DFT code projects the states on free atoms' orbitals, made orthogonal by Löwdin's method, and our own script averages over energy, so counts and shares are approximate.", "A shell's centre is the mean energy of the middle 80% of its filled states, over all its element's atoms, and its marks are the means around their 10% and 90% points. Its count includes its share of the bonds, so a formally empty shell has one too.", "What a shell has below the lowest energy that is counted, as in the 2s bands of N, O and F, is left out, so its count can be short.", "Energies are from the Fermi level, and states are counted down to −12 eV, or −17 for K 3p and Tl 6s. A shell may have gaps between its marks, so its centre is a mean and needn't be a level. Weight in a distant band can pull a mark far out, and the centre too.", "The U lowers the filled states of the shell that it acts on and raises the empty ones, so these figures depend on its size.", "In reality the 5f states of Np are much changed by spin–orbit coupling and by correlation, which are left out, so their figures are only a rough guide.", "Densities of states are of both spins, and are converged to about 5%, except beside narrow peaks and in dips. Those at the Fermi level are averaged over about 0.1 eV, so beside a steep edge they take in its tail.", "The empty d shell of K isn't projected on, though those of Ca, Sr and Ba are. So the other atoms' figures take in part of that weight, and can read up to about a fifth higher than they would beside one of those three.", "The rest of the states lies in shells that aren't named, such as most elements' outer s, or in no orbital, as between the atoms. Most metals' empty p shells aren't projected on, so their neighbours' counts and shares take in part of that weight.", "The d shell of Np is wide enough to take in part of the neighbours' states, so its weight in the filled states and at the Fermi level can be too high.", "These states are calculated without spin–orbit coupling, which would split Tl 6p.", "The remaining notes are on the crystal's structure and ground state.", "The ground state's moments on neptunium are the spins alone, without the orbital moments that spin–orbit coupling brings. The real moments on neptunium, and their order, may be quite different, or they may vanish.", "r²SCAN+U can choose the wrong magnetic order, or give one to a crystal that really has none."], "caution": "Some of these results are doubtful; see the notes after them.", "structure": {"cell": {"a": 8.6}, "sites": [["K", "8c", 0.25, 0.25, 0.25], ["Tl", "2a", 0, 0, 0], ["Np", "6b", 0, 0.5, 0.5], ["O", "12d", 0.25, 0, 0.5], ["O", "12e", 0.276, 0, 0]], "relaxed_in": "r²SCAN+U (U = 1 eV on Np)", "starting_structure": "a calculated one from the Alexandria database"}, "values": {"filled_shells": {"K 3p": {"electrons_per_atom": 6.0, "centre_eV": -13.72, "lower_mark_eV": -13.8, "upper_mark_eV": -13.7}, "Tl 6s": {"electrons_per_atom": 1.2, "centre_eV": -5.16, "lower_mark_eV": -8.9, "upper_mark_eV": -0.6}, "Tl 6p": {"electrons_per_atom": 0.7, "centre_eV": -4.98, "lower_mark_eV": -6.0, "upper_mark_eV": -3.2}, "Np 6d": {"electrons_per_atom": 1.7, "centre_eV": -4.87, "lower_mark_eV": -5.7, "upper_mark_eV": -3.7}, "Np 5f": {"electrons_per_atom": 3.6, "centre_eV": -3.22, "lower_mark_eV": -4.6, "upper_mark_eV": -2.1}, "O 2p": {"electrons_per_atom": 4.6, "centre_eV": -3.87, "lower_mark_eV": -5.4, "upper_mark_eV": -2.4}}, "states_at_the_fermi_level_per_eV_per_atom": 0.024, "mean_states_per_eV_per_atom_in_ranges_from_the_fermi_level": {"−1.5 to 0 eV": 0.033, "−0.3 to 0 eV": 0.009, "0 to 0.3 eV": 0.16, "0 to 1.5 eV": 0.76}, "shares_at_the_fermi_level_percent": {"Np 5f": 43, "Tl 6s": 32, "O 2p": 13, "Np 6d": 3, "the rest": 9}, "states_at_the_fermi_level_per_eV_per_atom_of_its_element": {"Tl 6s": 0.16, "Tl 6p": 0.0, "Np 6d": 0.004, "Np 5f": 0.069, "O 2p": 0.005}}, "ground_state": {"method": "r²SCAN+U", "program": "dft", "energy_above_hull_meV_per_atom": 23, "magnetic_order": "antiferromagnetic"}, "notes_on_the_results": {"notes": ["Averaged over about 0.1 eV, the curve that gives the ranges' means has 0.100 at its own Fermi level, so the figures at the Fermi level depend much on how the states are smeared and sampled.", "Within 1.5 eV of the Fermi level the density of states, per eV and atom and averaged over about 0.1 eV, is highest (1.97) at +1.40 eV. Unaveraged, it is under 0.002, as in a gap or a very light band, from about −1.82 to −1.12 eV.", "The remaining notes are on the crystal's structure and ground state.", "The electrons with a U may settle in several states, and this is the lowest that a search found in this cell.", "The crystal comes out as a metal with its U, which suits insulators: a U favours moments, and an order of charges or orbitals that would open a gap can be missed."]}, "run_times": {"this_property": ["r²SCAN+U single point with density of states (40 atoms, 4×4×4 k-mesh, 8×8×8 k-mesh for the density of states, spin-polarised): 1.8 min on 16 vCPUs (Intel Xeon)."]}}